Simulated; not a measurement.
{"formula": "In6Ga3Sn", "space_group": "R32", "property": "relaxed structure and formation energy", "method": {"name": "r²SCAN", "program": "our DFT code", "known_error": "On alloys and other crystals with few anions or none in our tests, it missed measured formation enthalpies by 0.05 eV per atom and volumes by 1.5% on average. Its competing phases and elements may have used any of our builds. Put on one zero, their energies agreed within 0.13 meV per atom in nine of ten, but about one magnetic run in fifty ended in another state."}, "notes": ["A learned potential took the relaxation's first steps, and DFT finished it. No distortion of lower symmetry was looked for, except any that an order of spins or orbitals brings, so the crystal may be unstable against one.", "The hull is built from a list of measured and predicted phases of these elements, in the same method. Most of those were relaxed by a learned potential and then loosely by DFT, which in a few left the potential's cell as it was.", "The states at the Fermi level are averaged over about 0.1 eV.", "A label such as In1 counts that element's sites, in the structure's order.", "The formation energy is relative to tetragonal In, α-Ga and grey Sn.", "Our list of phases has no other structure of this formula, so none was compared.", "r²SCAN puts grey tin, the reference for Sn, about 0.1 eV per atom too far below white tin, the metal (against the real difference in Mehl et al., arXiv:2010.07168). So a metal's formation energy can be about 0.1 eV too high for each Sn atom, as our fit to measured intermetallics also finds, with a wide scatter. That changes its energy above the hull only where elemental Sn is a competing phase."], "caution": "Some of these results are doubtful; see the notes after them.", "values": {"formation_energy_eV_per_atom": 0.071, "energy_above_hull_meV_per_atom": 83, "cohesive_energy_eV_per_atom": 2.55, "band_gap_eV": 0.0, "states_at_fermi_level_per_eV_per_atom": 0.37, "unenhanced_sommerfeld_coefficient_mJ_per_K2_per_mol_of_atoms": 0.88, "density_g_per_cm3": 6.78, "volume_Å3_per_atom": 24.91, "magnetic_order": "none", "formation_energy_with_spin_orbit_eV_per_atom": 0.071, "band_gap_with_spin_orbit_eV": 0.0, "states_at_fermi_level_with_spin_orbit_per_eV_per_atom": 0.37, "dimensions_of_bonding": 3, "is_polar": false, "nearest_neighbours_Å": {"In–Ga": 2.84, "In–Sn": 3.02}, "neighbours": {"In1": "3 Ga (1 at 2.84 and 2 at 2.88 Å), 6 In (2 at 3.29, 2 at 3.51 and 2 at 3.63 Å) and 2 Sn at 3.43 Å", "In2": "4 Ga (2 at 2.85 and 2 at 3.37 Å), 1 Sn at 3.02 Å and 6 In (2 at 3.29, 2 at 3.51 and 2 at 3.63 Å)", "Ga1": "9 In (3 at 2.84 and 6 at 3.37 Å) and 2 Ga at 3.23 Å", "Ga2": "6 In (3 at 2.85 and 3 at 2.88 Å), 1 Sn at 3.11 Å and 1 Ga at 3.23 Å", "Sn": "9 In (3 at 3.02 and 6 at 3.43 Å) and 2 Ga at 3.11 Å"}, "lowest_mixture_of_other_formulas": [{"formula": "In", "space_group": "Cmce", "share_of_atoms": 0.6, "formation_energy_eV_per_atom": -0.019, "lies_below_the_elements_reference": true, "structure_is_by_analogy": true}, {"formula": "Ga", "share_of_atoms": 0.3}, {"formula": "Sn", "share_of_atoms": 0.1}], "energy_above_that_mixture_meV_per_atom": 83}, "structure": {"cell": {"a": 8.245, "c": 12.692}, "sites": [["In", "9d", 0.656, 0, 0], ["In", "9e", 0.3665, 0, 0.5], ["Ga", "3a", 0, 0, 0], ["Ga", "6c", 0, 0, 0.2546], ["Sn", "3b", 0, 0, 0.5]], "relaxed_in": "r²SCAN", "before_relaxation": {"source": "a calculated one from the Alexandria database", "space_group": "R32", "cell": {"a": 8.893, "c": 11.06}, "sites": [["In", "9d", 0.6555, 0, 0], ["In", "9e", 0.3538, 0, 0.5], ["Ga", "3a", 0, 0, 0], ["Ga", "6c", 0, 0, 0.2405], ["Sn", "3b", 0, 0, 0.5]]}}, "repeats": [{"of": "relaxation and ground state", "report": ["VASP relaxed In₆Ga₃Sn again in r²SCAN, from our DFT code's structure but with its own starting spins, with VASP's own PAW files and energies of the elements. Our DFT code's values are in brackets.", "It has space group R32, with a = 8.056 Å (8.245 Å), c = 13.487 Å (12.692 Å), and no atom shifted by more than 0.098 Å within the cell.", "Formation energy: 0.067 eV per atom (0.071).", "Volume: 25.27 Å³ per atom (24.91).", "Gap: 0.00 eV (0.00)."], "run_times": {"this_calculation": ["The learned potential PET-OMat, finite-difference Hessian to precondition DFT's relaxation, 2 runs (10 atoms): 8 s each on 4 vCPUs (Intel Xeon)."]}}], "notes_on_the_results": {"notes": ["The values with spin–orbit coupling rest on a further run, with no atom moved. All the others leave it out. The coupling's change in the states at the Fermi level is only rough, above all near a band's edge, since its tetrahedra aren't corrected for the bands' curvature.", "The crystal's relaxation moved far from the starting structure.", "No moments survive from a start with parallel spins."]}, "run_times": {"relaxation_and_ground_state": ["The learned potential PET-MAD, first guess at the structure, which DFT may not use (10 atoms): 11 s on 4 vCPUs (Intel Xeon).", "Our DFT code, r²SCAN single point, 4 runs (10 atoms): from 13 s (128 k-points, light settings) to 27 s (500 k-points) on 4 vCPUs (AMD EPYC), summing to 75 s.", "Our DFT code, r²SCAN relaxation, 2 runs (10 atoms): 16 s (175 k-points, 4 steps) and 52 s (500 k-points, 15 steps) on 16 vCPUs (AMD EPYC).", "Our DFT code, r²SCAN single point with band energies (10 atoms, 243 k-points, bands at 110 k-points): 16 s on 16 vCPUs (AMD EPYC).", "Our DFT code, r²SCAN single point with density of states (10 atoms, 80 k-points, 640-point k-mesh for the density of states): 24 s on 4 vCPUs (AMD EPYC).", "Our DFT code, r²SCAN+SOC single point with density of states (10 atoms, 80 k-points, 640-point k-mesh for the density of states): 30 s on 16 vCPUs (AMD EPYC).", "Together these used 38 vCPU-minutes."]}}